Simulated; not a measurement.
{"material": "amorphous Si₆₄Al₃₆ oxynitride with 52% N", "family": "silicate glasses and oxynitrides", "design": {"base": "Si", "second": "Al", "second_percent": 36, "third": null, "third_percent": 0, "fourth": null, "fourth_percent": 0, "nitrogen": 52}, "nominal_atomic_percent": {"Al": 14.73, "N": 30.73, "O": 28.36, "Si": 26.18}, "method": "One cell of this glass, which learned potentials quenched from the melt and DFT then relaxed. One cell's values scatter about the glass's. Springs kept the hot anions from pairing. So fast a quench leaves more disorder than a real glass has, and the composition may really crystallise or unmix. VASP then calculated the cells in r²SCAN+rVV10 at one k-point, without spin. A cell counts as relaxed if no force is over 0.15 eV/Å. A learned potential proposes how the ions follow a strain or a field, and directions in which it slides are pinned. That can leave one cell's modulus a fifth too high. The moduli are Voigt's averages, an upper bound. Neighbours are counted within 1.32 times the cation's usual distance to its three nearest anions, and their means are over the cations. The mean bond length averages each kind of bond's median. The formation energy is from the elements' crystals and molecules, whose runs had their own cutoff and k-meshes, with no correction. The electrons' responses are plain r²SCAN's. The spectrum is of independent electrons on a finer mesh, with the empty bands raised by HSE06's shift. Tauc's line is fitted where α is 30,000 to 200,000 per cm, and no gap is given where it ends well below the cells' lowest transitions. The index is at 633 nm, from ε∞ in a finite field, with that spectrum's dispersion.", "check_against_measurements": {"summary": "Against measurements on dense films and bulk glasses of oxides and oxynitrides, this method's mean error, and its root-mean-square error in a change, were: density 1% low and 5% (45 cases); Young's modulus 18% low and 21% (29 cases); index 1% high and 3% (34 cases); dielectric constant κ 3% low and 37% (76 cases); Tauc gap 13% low and 23% (31 cases, and 1 with no value). Over amorphous materials of all sorts, they were 1% high and 2% for 50 bond lengths, and 1% high and 13% for 53 coordination numbers. No formation energy or thermal conductivity was compared.", "properties": {"density": {"bar": "met", "least_change_taken_as_resolved": "12%"}, "Young's modulus": {"bar": "missed, with an error in a change of 21% (23% among films), against a bar of 11% and 64% for predicting no change", "least_change_taken_as_resolved": "26%"}, "refractive index": {"bar": "missed, with an error in a change of 4.1% among films, against a bar of 3.5% and 19% for predicting no change", "least_change_taken_as_resolved": "7%"}, "dielectric constant κ": {"bar": "missed, with an error in a change of 37% (45% among films), against a bar of 15% and 90% for predicting no change", "least_change_taken_as_resolved": "45%"}, "Tauc gap": {"bar": "missed, with an error in a change of 23%, against a bar of 9% and 39% for predicting no change", "least_change_taken_as_resolved": "26%"}, "mean bond length": {"bar": "missed, with an error in a change of 2.7% among films, against a bar of 2% and 22% for predicting no change", "least_change_taken_as_resolved": "4%"}, "mean coordination number": {"bar": "missed, with an error in a change of 13% (15% among films), against a bar of 10% and 69% for predicting no change", "least_change_taken_as_resolved": "17%"}}}, "atoms_in_the_cell": {"Al": 14, "N": 30, "O": 28, "Si": 26}, "density_g_per_cm3": 2.941, "youngs_modulus_gpa": 188.208, "mean_coordination": 4.05, "mean_bond_length_angstrom": 1.746, "formation_energy_ev_per_atom": -1.972, "static_dielectric_constant": 7.537, "refractive_index": 1.83, "tauc_gap_ev": 5.176, "bulk_modulus_gpa": 137.928, "shear_modulus_gpa": 73.947, "electronic_dielectric_constant": 3.277, "hse06_gap_between_levels_at_gamma_ev": 4.376, "failures": [], "structure_from_the_learned_potential": {"cubic_cell_side_angstrom": 10.391, "positions_angstrom": {"Al": [[10.286, 1.245, 0.011], [1.984, 7.524, 0.231], [1.512, 0.908, 8.525], [0.002, 4.576, 4.693], [3.952, 8.084, 5.414], [3.374, 8.248, 2.347], [7.042, 7.533, 9.382], [5.195, 4.156, 1.537], [10.032, 7.738, 4.475], [5.019, 3.335, 4.107], [3.217, 1.762, 5.263], [7.093, 7.321, 5.17], [7.676, 4.636, 2.688], [3.25, 0.341, 0.04]], "N": [[5.726, 8.535, 5.271], [0.653, 9.904, 2.767], [4.126, 4.748, 2.922], [8.163, 8.837, 8.677], [9.802, 4.935, 7.633], [1.624, 4.159, 9.192], [3.232, 3.573, 5.971], [0.111, 10.339, 9.101], [3.707, 8.229, 7.231], [9.891, 2.027, 1.658], [1.811, 5.764, 6.867], [8.807, 4.522, 1.017], [0.239, 8.011, 0.141], [6.45, 5.544, 1.265], [1.614, 0.902, 5.063], [4.233, 5.295, 7.856], [1.835, 1.653, 10.313], [7.655, 5.847, 9.137], [6.493, 3.091, 2.841], [6.718, 6.066, 3.734], [1.646, 5.075, 4.137], [3.911, 6.315, 5.039], [9.066, 9.875, 1.33], [1.428, 4.083, 1.571], [6.694, 3.271, 10.045], [4.885, 7.428, 2.565], [0.929, 2.235, 7.44], [3.979, 3.635, 0.251], [4.272, 0.381, 6.163], [8.47, 0.788, 3.757]], "O": [[2.779, 6.678, 9.267], [9.497, 2.762, 9.304], [6.001, 0.762, 4.192], [4.851, 2.715, 8.084], [10.134, 2.998, 5.29], [3.908, 2.083, 3.736], [5.667, 9.87, 8.267], [3.054, 9.078, 3.902], [4.771, 1.158, 10.289], [5.742, 3.789, 5.69], [2.982, 9.059, 0.788], [7.206, 0.062, 6.314], [7.657, 1.121, 8.671], [5.333, 7.445, 9.249], [6.673, 0.446, 1.729], [9.939, 7.461, 2.769], [7.648, 3.603, 7.579], [3.048, 0.014, 8.622], [9.419, 4.337, 3.284], [9.672, 0.473, 6.154], [7.534, 6.23, 6.507], [7.329, 8.416, 2.889], [0.952, 8.609, 5.136], [8.578, 8.6, 5.123], [2.352, 6.73, 1.861], [6.926, 8.158, 0.686], [0.049, 7.695, 7.842], [9.992, 6.252, 5.443]], "Si": [[2.279, 3.326, 0.218], [5.051, 2.651, 9.715], [7.478, 4.852, 0.085], [7.826, 2.681, 8.895], [7.245, 10.1, 8.052], [8.517, 10.271, 5.235], [2.559, 5.25, 8.32], [4.177, 9.825, 7.571], [1.567, 9.814, 4.249], [9.702, 0.622, 2.544], [8.065, 5.209, 7.632], [4.653, 3.859, 6.901], [0.38, 1.688, 5.936], [10.233, 8.64, 1.695], [6.918, 1.416, 3.046], [6.482, 7.121, 2.148], [7.47, 9.431, 1.625], [9.915, 8.766, 9.034], [5.672, 10.183, 5.406], [2.698, 5.15, 5.475], [2.368, 5.11, 2.62], [0.223, 6.31, 7.02], [4.223, 6.992, 8.254], [0.261, 3.566, 8.277], [4.896, 6.128, 3.681], [10.055, 3.743, 1.795]]}}, "structure_relaxed_by_dft": {"cubic_cell_side_angstrom": 10.372, "positions_angstrom": {"Al": [[10.26, 1.235, 0.006], [1.975, 7.496, 0.223], [1.506, 0.901, 8.506], [10.366, 4.566, 4.685], [3.943, 8.076, 5.391], [3.367, 8.233, 2.335], [7.028, 7.525, 9.355], [5.207, 4.131, 1.535], [10.011, 7.713, 4.472], [5.005, 3.304, 4.078], [3.202, 1.757, 5.254], [7.074, 7.321, 5.162], [7.666, 4.65, 2.683], [3.235, 0.339, 0.041]], "N": [[5.715, 8.546, 5.254], [0.652, 9.88, 2.764], [4.124, 4.726, 2.919], [8.151, 8.814, 8.65], [9.782, 4.927, 7.633], [1.623, 4.153, 9.185], [3.222, 3.555, 5.967], [0.107, 10.316, 9.083], [3.687, 8.216, 7.204], [9.863, 2.03, 1.645], [1.809, 5.739, 6.851], [8.803, 4.54, 1.018], [0.229, 7.979, 0.136], [6.442, 5.535, 1.267], [1.6, 0.901, 5.055], [4.233, 5.281, 7.836], [1.833, 1.645, 10.292], [7.633, 5.839, 9.118], [6.48, 3.099, 2.82], [6.709, 6.068, 3.727], [1.642, 5.065, 4.129], [3.909, 6.303, 5.031], [9.052, 9.863, 1.318], [1.432, 4.062, 1.574], [6.687, 3.263, 10.038], [4.876, 7.411, 2.557], [0.931, 2.234, 7.432], [3.983, 3.628, 0.253], [4.255, 0.395, 6.157], [8.463, 0.79, 3.755]], "O": [[2.783, 6.661, 9.25], [9.478, 2.76, 9.293], [6.008, 0.837, 4.232], [4.859, 2.702, 8.067], [10.097, 2.996, 5.296], [3.876, 2.065, 3.713], [5.655, 9.857, 8.249], [3.05, 9.051, 3.904], [4.762, 1.146, 10.27], [5.725, 3.778, 5.655], [2.964, 9.039, 0.78], [7.194, 0.072, 6.31], [7.64, 1.117, 8.662], [5.324, 7.451, 9.212], [6.65, 0.448, 1.75], [9.924, 7.436, 2.766], [7.628, 3.597, 7.566], [3.035, 0.003, 8.612], [9.392, 4.326, 3.278], [9.652, 0.47, 6.162], [7.512, 6.23, 6.496], [7.336, 8.4, 2.876], [0.947, 8.588, 5.135], [8.564, 8.585, 5.12], [2.347, 6.712, 1.856], [6.902, 8.152, 0.673], [0.052, 7.674, 7.826], [9.973, 6.229, 5.434]], "Si": [[2.283, 3.311, 0.219], [5.049, 2.639, 9.698], [7.471, 4.853, 0.086], [7.813, 2.675, 8.883], [7.234, 10.079, 8.039], [8.504, 10.256, 5.233], [2.561, 5.23, 8.305], [4.164, 9.806, 7.558], [1.56, 9.793, 4.246], [9.691, 0.626, 2.538], [8.049, 5.203, 7.617], [4.648, 3.843, 6.883], [0.376, 1.687, 5.933], [10.211, 8.617, 1.691], [6.921, 1.435, 3.049], [6.472, 7.112, 2.14], [7.456, 9.42, 1.61], [9.898, 8.745, 9.015], [5.657, 10.191, 5.402], [2.698, 5.136, 5.461], [2.368, 5.094, 2.615], [0.228, 6.291, 7.01], [4.215, 6.981, 8.223], [0.262, 3.561, 8.267], [4.89, 6.111, 3.674], [10.039, 3.742, 1.792]]}}, "run_times": ["melt and quench on the learned potential PET-MAD-S 1.6 (with VASP's single points, to correct its pressure), 6 runs (98 to 103 atoms): 5,689 to 6,276 s each on 4 vCPUs (AMD EPYC).", "r²SCAN+rVV10 relaxation in VASP, 6 runs (98 to 103 atoms): 192 to 461 s each on 16 vCPUs (AMD EPYC, Intel Xeon).", "r²SCAN response to a field in VASP, 4 runs (98 to 100 atoms): 426 to 1,004 s each on 16 vCPUs (AMD EPYC, Intel Xeon).", "r²SCAN+rVV10 force constants in VASP, 4 runs (98 to 100 atoms): 386 to 587 s each on 16 vCPUs (AMD EPYC).", "r²SCAN+rVV10 elastic constants in VASP, 6 runs (98 to 103 atoms): 488 to 896 s each on 16 vCPUs (AMD EPYC, Intel Xeon).", "HSE06 levels in VASP, 4 runs (98 to 100 atoms): 86 to 127 s each on 16 vCPUs (AMD EPYC, Intel Xeon).", "r²SCAN optical spectrum in VASP, 4 runs (98 to 100 atoms): 301 to 532 s each on 16 vCPUs (AMD EPYC, Intel Xeon)."]}